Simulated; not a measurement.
{"material": "amorphous Ta₀.₆Nb₀.₄O₂.₅ on Si₃Ge", "family": "amorphous insulators on silicon, germanium and other cubic channels", "design": {"channel": "Si3Ge", "host": "Ta", "guest": "Nb", "share": 0.4, "nitrogen": 0}, "what": "one cell of amorphous Ta₀.₆Nb₀.₄O₂.₅", "formula": "Nb11Ta17O70", "method": "Quenched from the melt with the learned potential PET-MAD, which also gave the vibrations, and relaxed with its cell in r²SCAN (our DFT code). The gap with vibrations is from one snapshot, so its difference from the gap at rest is noisy. A gap is at Γ. It passes over one filled level for every 20 anions, and up to as many empty ones that are spread over fewer than ten atoms. The optical permittivity is from r²SCAN in VASP.", "check_against_measurements": {"summary": "This method failed its check, against internal photoemission from one group on 12 channels and photoemission from seven groups on silicon. Between channels, a change in the insulator's conduction edge over the channel's valence edge was 0.68 eV off (root mean square), where 0.5 was allowed and predicting no change gives 0.70. A change of insulator was 0.69 eV off for electrons, against 0.64, and 0.87 for holes, against 0.92. Without silica, both were about twice as far off as predicting no change. Against internal photoemission, the conduction edges of insulators other than silica lay 0.5 eV too low on silicon, on average, and 0.5 eV too high on germanium. Barriers for holes were 0.7 eV too high on average, and Al₂O₃'s and HfO₂'s on silicon 0.9 to 2.3 eV too high. Nine of the alloy channels weren't compared, SiGe among them. The channel's gap, which the barrier for electrons subtracts, is unchecked, as are the density, the permittivity and the bonds.", "properties": {}}, "caveats": ["By our own rule, a cell is partly crystallised if its cations' strongest Bragg peak is over half a perfect crystal's. Glassy ones have 0.15 to 0.4 of it, and some lie between.", "The hybrid's gaps of these glasses can miss those of real films by about 2 eV either way. Silica's is 9.9 eV against a measured 8.9 (Afanas'ev and Stesmans, 2000)."], "quench_ps": 13.8, "partly_crystallised": false, "density_g_cm3": 5.763, "optical_permittivity_zz": 4.146, "gap_ev": {"r2scan": 3.66, "hse06": 4.717, "dielectric_dependent_pbe0": 5.401, "dielectric_dependent_pbe0_with_vibrations": 5.12}, "cations": {"Nb": {"anions_around": 5.545, "median_bond_angstrom": 1.94}, "Ta": {"anions_around": 5.353, "median_bond_angstrom": 1.932}}, "largest_force_left_ev_angstrom": 0.054, "structure_from_learned_potential": {"lattice_angstrom": [[11.6, 0.0, 0.0], [0.0, 11.6, 0.0], [0.0, 0.0, 11.6]], "sites_fractional": [["O", 0.8076, 0.6022, 0.5817], ["O", 0.4355, 0.2664, 0.103], ["O", 0.1975, 0.9654, 0.1975], ["O", 0.7632, 0.8817, 0.0017], ["Nb", 0.7983, 0.4149, 0.6307], ["O", 0.9598, 0.8311, 0.0976], ["O", 0.0267, 0.1517, 0.4991], ["Nb", 0.9253, 0.1865, 0.7976], ["Ta", 0.9375, 0.028, 0.4356], ["O", 0.3033, 0.9667, 0.9014], ["O", 0.0359, 0.7877, 0.8543], ["Nb", 0.3046, 0.2078, 0.1927], ["O", 0.9462, 0.6309, 0.4013], ["O", 0.5904, 0.9029, 0.8119], ["O", 0.8125, 0.2897, 0.0888], ["Nb", 0.8166, 0.7261, 0.0642], ["O", 0.4024, 0.4546, 0.4464], ["O", 0.9641, 0.917, 0.5458], ["Ta", 0.5655, 0.4569, 0.8545], ["O", 0.5519, 0.4608, 0.2231], ["O", 0.9602, 0.4544, 0.6136], ["O", 0.1867, 0.3329, 0.4835], ["Ta", 0.0331, 0.9647, 0.1345], ["O", 0.514, 0.3205, 0.7859], ["Ta", 0.7295, 0.963, 0.8738], ["Ta", 0.2514, 0.6728, 0.1627], ["O", 0.3003, 0.7442, 0.8155], ["O", 0.6271, 0.5811, 0.4046], ["Nb", 0.6548, 0.9416, 0.335], ["O", 0.4043, 0.8635, 0.6412], ["O", 0.3418, 0.6116, 0.6154], ["O", 0.2876, 0.5233, 0.1174], ["O", 0.9134, 0.1939, 0.3225], ["Nb", 0.2882, 0.4589, 0.5412], ["Ta", 0.0002, 0.6, 0.5477], ["Ta", 0.9685, 0.5444, 0.2542], ["O", 0.2307, 0.175, 0.7541], ["O", 0.5698, 0.7096, 0.6162], ["Ta", 0.8025, 0.1789, 0.2065], ["O", 0.2234, 0.1862, 0.0506], ["O", 0.7146, 0.3869, 0.4977], ["O", 0.9208, 0.078, 0.1223], ["Ta", 0.0741, 0.2683, 0.3921], ["Ta", 0.3218, 0.9328, 0.2974], ["Ta", 0.208, 0.1129, 0.908], ["O", 0.8554, 0.6059, 0.9702], ["O", 0.383, 0.0898, 0.2656], ["O", 0.0598, 0.1868, 0.8893], ["O", 0.3139, 0.3549, 0.2517], ["O", 0.8373, 0.8937, 0.7713], ["O", 0.3843, 0.1676, 0.5682], ["O", 0.5039, 0.6, 0.8028], ["O", 0.483, 0.8896, 0.0151], ["O", 0.5462, 0.9911, 0.4634], ["O", 0.4587, 0.4601, 0.9796], ["Ta", 0.1857, 0.8365, 0.8858], ["Nb", 0.4241, 0.4247, 0.1347], ["O", 0.3275, 0.3739, 0.6759], ["O", 0.684, 0.2679, 0.2895], ["Ta", 0.3833, 0.2258, 0.7252], ["O", 0.4726, 0.0655, 0.7218], ["O", 0.1092, 0.9818, 0.9808], ["O", 0.8391, 0.2652, 0.6735], ["O", 0.8544, 0.6597, 0.2005], ["O", 0.0109, 0.729, 0.642], ["O", 0.3858, 0.1598, 0.8925], ["O", 0.7779, 0.0269, 0.4192], ["O", 0.3023, 0.9664, 0.4536], ["O", 0.2086, 0.7619, 0.0378], ["O", 1.0, 0.9623, 0.3053], ["O", 0.1545, 0.1932, 0.2794], ["O", 0.9652, 0.4664, 0.1086], ["O", 0.0152, 0.4119, 0.3414], ["O", 0.7136, 0.8188, 0.4385], ["O", 0.6517, 0.6926, 0.0512], ["O", 0.6821, 0.8289, 0.2199], ["Nb", 0.477, 0.0097, 0.8871], ["Ta", 0.8472, 0.4268, 0.9978], ["O", 0.9684, 0.0622, 0.7146], ["O", 0.2829, 0.7724, 0.2921], ["O", 0.1507, 0.5626, 0.5129], ["O", 0.1461, 0.9322, 0.7461], ["Ta", 0.4246, 0.0054, 0.5632], ["O", 0.9076, 0.3604, 0.8713], ["Ta", 0.4224, 0.7069, 0.7044], ["Nb", 0.5432, 0.7912, 0.1239], ["O", 0.4853, 0.891, 0.2654], ["Nb", 0.6709, 0.4232, 0.3361], ["O", 0.4279, 0.6875, 0.1501], ["O", 0.8032, 0.4672, 0.2769], ["O", 0.8116, 0.1103, 0.8775], ["O", 0.6067, 0.075, 0.9453], ["Nb", 0.9944, 0.8828, 0.7109], ["O", 0.6956, 0.4662, 0.7393], ["O", 0.6867, 0.4438, 0.9645], ["O", 0.6955, 0.053, 0.2181], ["Ta", 0.6845, 0.6803, 0.5115], ["O", 0.1065, 0.6267, 0.2246]]}, "structure_after_r2scan": {"lattice_angstrom": [[11.016, -0.002, 0.004], [-0.002, 11.571, -0.476], [0.004, -0.476, 11.816]], "sites_fractional": [["O", 0.8209, 0.5911, 0.5712], ["O", 0.4325, 0.2448, 0.1084], ["O", 0.2164, 0.0065, 0.1849], ["O", 0.801, 0.8662, 0.9623], ["Nb", 0.8005, 0.4207, 0.6244], ["O", 0.9615, 0.8357, 0.1221], ["O", 0.0364, 0.1709, 0.4899], ["Nb", 0.9107, 0.1721, 0.7656], ["Ta", 0.972, 0.0186, 0.4682], ["O", 0.3022, 0.9634, 0.9028], ["O", 0.0284, 0.7796, 0.8361], ["Nb", 0.2923, 0.1955, 0.1898], ["O", 0.9542, 0.6566, 0.4067], ["O", 0.5686, 0.8792, 0.8185], ["O", 0.7877, 0.2826, 0.0838], ["Nb", 0.8252, 0.726, 0.0614], ["O", 0.4549, 0.4186, 0.4404], ["O", 0.0263, 0.8829, 0.5296], ["Ta", 0.567, 0.4606, 0.8587], ["O", 0.5301, 0.4735, 0.2208], ["O", 0.9758, 0.4435, 0.5997], ["O", 0.2116, 0.3331, 0.4601], ["Ta", 0.0343, 0.9779, 0.1494], ["O", 0.5277, 0.3167, 0.7792], ["Ta", 0.7289, 0.9353, 0.8488], ["Ta", 0.2326, 0.6764, 0.1566], ["O", 0.3001, 0.7461, 0.8098], ["O", 0.6003, 0.6008, 0.4261], ["Nb", 0.6702, 0.9438, 0.3506], ["O", 0.4018, 0.8516, 0.6353], ["O", 0.3875, 0.597, 0.6134], ["O", 0.2848, 0.5256, 0.1157], ["O", 0.892, 0.2481, 0.3256], ["Nb", 0.3229, 0.4445, 0.5318], ["Ta", 0.0227, 0.5807, 0.5276], ["Ta", 0.938, 0.5534, 0.2675], ["O", 0.2211, 0.1958, 0.7719], ["O", 0.6042, 0.7263, 0.6432], ["Ta", 0.7868, 0.1969, 0.2148], ["O", 0.2056, 0.1824, 0.0407], ["O", 0.6954, 0.3888, 0.5052], ["O", 0.9106, 0.0843, 0.1416], ["Ta", 0.0643, 0.2874, 0.3883], ["Ta", 0.3213, 0.953, 0.3041], ["Ta", 0.1943, 0.1023, 0.9006], ["O", 0.876, 0.5949, 0.9812], ["O", 0.3772, 0.115, 0.2965], ["O", 0.0281, 0.1382, 0.873], ["O", 0.2901, 0.3548, 0.2335], ["O", 0.8323, 0.8721, 0.7264], ["O", 0.3772, 0.1563, 0.5813], ["O", 0.5089, 0.6055, 0.8195], ["O", 0.4768, 0.9171, 0.0368], ["O", 0.5583, 0.9863, 0.4802], ["O", 0.4468, 0.4347, 0.9704], ["Ta", 0.1754, 0.8305, 0.8932], ["Nb", 0.412, 0.4116, 0.1266], ["O", 0.3368, 0.3709, 0.6661], ["O", 0.6487, 0.2856, 0.2828], ["Ta", 0.3851, 0.2245, 0.7318], ["O", 0.476, 0.0608, 0.7298], ["O", 0.1003, 0.9696, 0.9919], ["O", 0.8414, 0.2684, 0.658], ["O", 0.8329, 0.6606, 0.1993], ["O", 0.0353, 0.7073, 0.6351], ["O", 0.3904, 0.1606, 0.8963], ["O", 0.8086, 0.0203, 0.4369], ["O", 0.2969, 0.9668, 0.4609], ["O", 0.1901, 0.7464, 0.0266], ["O", 0.0293, 0.9813, 0.3195], ["O", 0.1236, 0.2082, 0.2614], ["O", 0.9514, 0.4478, 0.1307], ["O", 0.015, 0.4467, 0.3735], ["O", 0.7294, 0.8165, 0.4372], ["O", 0.6518, 0.7125, 0.0365], ["O", 0.6905, 0.8435, 0.2173], ["Nb", 0.4767, 0.0165, 0.8991], ["Ta", 0.8468, 0.411, 0.0043], ["O", 0.959, 0.0517, 0.6553], ["O", 0.2534, 0.8018, 0.273], ["O", 0.189, 0.5549, 0.5065], ["O", 0.1373, 0.945, 0.7642], ["Ta", 0.4254, 0.9939, 0.5737], ["O", 0.9055, 0.3326, 0.8767], ["Ta", 0.4409, 0.7102, 0.7135], ["Nb", 0.5396, 0.8079, 0.1246], ["O", 0.4849, 0.9016, 0.2774], ["Nb", 0.6262, 0.4316, 0.3571], ["O", 0.4185, 0.706, 0.1444], ["O", 0.7774, 0.4851, 0.3118], ["O", 0.7831, 0.0893, 0.8117], ["O", 0.6293, 0.0557, 0.9483], ["Nb", 0.0036, 0.867, 0.6909], ["O", 0.7093, 0.472, 0.7489], ["O", 0.6849, 0.4555, 0.9739], ["O", 0.6914, 0.0674, 0.2575], ["Ta", 0.6995, 0.6886, 0.5184], ["O", 0.0862, 0.6269, 0.2156]]}, "run_times": ["r²SCAN and HSE06 on the channel's crystal in our DFT code (8 atoms): 120 s on 16 vCPUs (Intel Xeon).", "melt, quench and vibrations of the glass with PET-MAD, 6 runs (98 atoms): 1,461 to 2,230 s each on 4 vCPUs (AMD EPYC).", "r²SCAN relaxation of the glass in our DFT code, 6 runs (98 atoms): 199 to 407 s each on 16 vCPUs (AMD EPYC).", "levels of the glass in our DFT code, once with HSE06 and twice with dielectric-dependent PBE0, 6 runs (98 atoms): 219 to 662 s each on 16 vCPUs (AMD EPYC, Intel Xeon).", "melt and quench of the insulator on the channel with PET-MAD, 10 runs (216 atoms): 791 to 1,218 s each on 16 vCPUs (AMD EPYC, Intel Xeon).", "r²SCAN relaxation of the stack in our DFT code, 10 runs (216 atoms): 225 to 637 s each on 16 vCPUs (AMD EPYC, Intel Xeon)."]}